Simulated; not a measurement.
{"formula": "Ru4Ga3Al", "space_group": "Pmmm", "property": "Bader charges", "method": {"name": "r²SCAN, with Bader's analysis of the density", "program": "our DFT code", "known_error": "In our tests on over 100 crystals, our DFT code's and VASP's mean charges of an element differed by 0.01 e in the median, and by about 0.3 e at most, in perchlorates, where our DFT code's match a calculation with all the electrons."}, "notes": ["Sites are numbered by element in the order of the structure's list, and are given only where an element's atoms differ by 0.05 e or more.", "A Bader charge is not an oxidation state: in a salt it's usually smaller, and in an alloy it also counts how the atoms share the space.", "Our own script averages the atoms' charges, and gives any maximum of the density on a bond between two like atoms of a non-metal or metalloid to those atoms.", "Electrons between the atoms, as in an electride, count as an atom's unless the density has a maximum there."], "values": {"mean_charges_e": {"Ru": -0.92, "Ga": 0.54, "Al": 2.08}, "charges_of_unlike_sites_e": {"Ru1": -0.56, "Ru2": -1.27, "Ru3": -0.92}, "mean_basin_volumes_Å3": {"Ru": 17.5, "Ga": 10.8, "Al": 5.0}}, "structure": {"cell": {"a": 2.995, "b": 4.232, "c": 8.468}, "sites": [["Ru", "1a", 0, 0, 0], ["Ru", "1c", 0, 0, 0.5], ["Ru", "2r", 0, 0.5, 0.2495], ["Ga", "1f", 0.5, 0.5, 0], ["Ga", "2s", 0.5, 0, 0.2525], ["Al", "1h", 0.5, 0.5, 0.5]], "relaxed_in": "r²SCAN", "starting_structure": "a calculated one from the Alexandria database"}, "ground_state": {"method": "r²SCAN", "program": "our DFT code", "energy_above_hull_meV_per_atom": 2, "magnetic_order": "none"}, "run_times": {"this_property": ["Our DFT code, r²SCAN single point with Bader charges (8 atoms, 840 k-points): 31 s on 4 vCPUs (AMD EPYC)."]}}